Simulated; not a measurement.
{"formula": "Y2AgGe", "space_group": "Amm2", "property": "relaxed structure and formation energy", "method": {"name": "r²SCAN", "program": "dft", "known_error": "On alloys and other crystals with few anions or none in our tests, it missed measured formation enthalpies by 0.05 eV per atom and volumes by 1.5% on average. Its competing phases and elements may have used any of our builds. Put on one zero, their energies agreed within 0.13 meV per atom in nine of ten, but about one magnetic run in fifty ended in another state."}, "notes": ["A learned potential took the relaxation's first steps, and DFT finished it. No distortion of lower symmetry was looked for, except any that an order of spins or orbitals brings, so the crystal may be unstable against one.", "The hull is built from a list of measured and predicted phases of these elements, in the same method. Most of those were relaxed by a learned potential and then loosely by DFT, which in a few left the potential's cell as it was.", "In our tests the cohesive energies of 22 transition metals missed by 0.4 eV per atom on average, and a compound carries its elements' errors in proportion.", "The states at the Fermi level are averaged over about 0.1 eV.", "A label such as Y1 counts that element's sites, in the structure's order.", "The formation energy is relative to hcp Y (ferromagnetic in r²SCAN, unlike the real metal; the moments lower that metal by about 40 meV per Y atom), fcc Ag and diamond Ge."], "values": {"formation_energy_eV_per_atom": -0.664, "energy_above_hull_meV_per_atom": 59, "cohesive_energy_eV_per_atom": 4.41, "band_gap_eV": 0.0, "states_at_fermi_level_per_eV_per_atom": 0.45, "unenhanced_sommerfeld_coefficient_mJ_per_K2_per_mol_of_atoms": 1.06, "density_g_per_cm3": 6.16, "volume_Å3_per_atom": 24.16, "magnetic_order": "none", "dimensions_of_bonding": 3, "is_polar": true, "nearest_neighbours_Å": {"Ag–Ge": 2.79, "Y–Ge": 3.03}, "neighbours": {"Y1": "4 Ge at 3.03 Å, 3 Ag (1 at 3.11 and 2 at 3.14 Å) and 6 Y (2 at 3.71 and 4 at 3.85 Å)", "Y2": "3 Ge (1 at 3.03 and 2 at 3.20 Å), 4 Ag at 3.04 Å and 6 Y (2 at 3.71 and 4 at 3.85 Å)", "Ag": "2 Ge at 2.79 Å and 7 Y (4 at 3.04, 1 at 3.11 and 2 at 3.14 Å)", "Ge": "2 Ag at 2.79 Å and 7 Y (5 at 3.03 and 2 at 3.20 Å)"}, "lowest_mixture_of_other_formulas": [{"formula": "Y4Ge3", "space_group": "I-43d", "share_of_atoms": 0.583, "formation_energy_eV_per_atom": -1.013, "structure_is_by_analogy": true}, {"formula": "YAg2", "space_group": "I4/mmm", "share_of_atoms": 0.25, "formation_energy_eV_per_atom": -0.315, "structure_is_from": "the Materials Project"}, {"formula": "YAg", "space_group": "Pm-3m", "share_of_atoms": 0.167, "formation_energy_eV_per_atom": -0.323, "structure_is_from": "the Materials Project"}], "energy_above_that_mixture_meV_per_atom": 59}, "structure": {"cell": {"a": 4.287, "b": 4.11, "c": 10.97}, "sites": [["Y", "2a", 0, 0, 0], ["Y", "2b", 0.5, 0, 0.2763], ["Ag", "2a", 0, 0, 0.7164], ["Ge", "2b", 0.5, 0, 0.553]], "relaxed_in": "r²SCAN", "before_relaxation": {"source": "a calculated one from the Open Quantum Materials Database", "space_group": "Amm2", "cell": {"a": 4.321, "b": 4.101, "c": 11.04}, "sites": [["Y", "2a", 0, 0, 0], ["Y", "2b", 0.5, 0, 0.2781], ["Ag", "2a", 0, 0, 0.7192], ["Ge", "2b", 0.5, 0, 0.5524]]}}, "notes_on_the_results": {"notes": ["Another structure of this formula, one built by analogy with a form of Pm₂AgGe, in space group Fm-3m, lies 86 meV per atom above the crystal.", "No lower state came from starting with parallel or opposed spins."]}, "run_times": {"relaxation_and_ground_state": ["The learned potential PET-MAD, first guess at the structure, which DFT may not use (4 atoms): 12 s on 4 vCPUs (AMD EPYC).", "r²SCAN single point, 9 runs: from 5 s (4 atoms, 384 k-points, light settings) to 23 s (8 atoms, 160 k-points, spin-polarised, light settings) on 4 vCPUs (AMD EPYC), summing to 1.7 min.", "r²SCAN single point, 2 runs (8 atoms, 192 k-points, spin-polarised, light settings): 10 to 15 s each on 16 vCPUs (AMD EPYC).", "r²SCAN relaxation (4 atoms, 420 k-points, 5 steps): 13 s on 4 vCPUs (AMD EPYC).", "r²SCAN relaxation (4 atoms, 2,160 k-points, 4 steps): 13 s on 16 vCPUs (AMD EPYC).", "r²SCAN single point with band energies (4 atoms, 480 k-points, bands at 358 k-points): 41 s on 4 vCPUs (Intel Xeon).", "Together these used 21 vCPU-minutes."]}}